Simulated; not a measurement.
{"defect": "a dangling bond on C, backed by three Si", "passivant": "CH₃", "place": "0.9 Å into the 4H-SiC from interface 2, the C face, (000-1), of 4H-SiC under SiO₂", "stack": "SiO₂ on the polar faces of 4H-SiC", "series": ["one dangling bond's passivants (at H187, a dangling bond on C, backed by three Si) in a stack of SiO₂ on the polar faces of 4H-SiC, by the passivant", "CH₃ on the dangling bonds in a stack of SiO₂ on the polar faces of 4H-SiC"], "model": "The clean cell has 282 atoms and is 11.1 × 11.1 Å in the plane. It repeats 15 Å of 4H-SiC and 11 Å of amorphous SiO₂, with no vacuum. In the plane the 4H-SiC has r²SCAN's lattice constant (a = 3.078 Å). The film is one small, fully bonded network of about 2.2 g/cm³, which stands in for the glass. Interface 1 has 11 Si–O bonds to the film, with one C adatom on three Si. Interface 2 has eight C–Si and three C–O bonds to the film. The cell is one of 48 networks that were annealed by switching bonds under a model of springs, with eight H atoms on chosen sorts of site. The learned potential PET-MAD relaxed the lowest, and r²SCAN chose among eight for a low energy, a clean gap, a small field in the channel and a usual density. The cell was aged until 47 anneals and pushes with PET-MAD proposed nothing that r²SCAN put 0.01 eV lower. r²SCAN then relaxed its atoms and its period. A real interface has many local structures, and this is only one.", "method": "Plane-wave PAW DFT in our DFT code, with waves that fade out about a cutoff of 510 eV and end at 561, the one k-point (¼, ¼, ¼) and 0.01 eV of Gaussian smearing. The meta-GGA r²SCAN and the screened hybrid HSE06 each relaxed all the atoms, at a fixed lattice. The learned potential PET-MAD, which knows no charge, relaxed 12 starts of the bare defect and 70 with the passivant, and proposed their forms. Rough neutral single points, and then the relaxed states' orbitals, suggested which charges could be stable with the Fermi level between about -1.6 and 4.7 eV on HSE06's scale below. No charge past ±4 was tried, nor past ±2 in a cell that differs from the clean one only by an O atom or an added H. r²SCAN relaxed the likeliest forms, and any that were built by rule, with the charge +1, 0 or −1 when bare and +2, +1 or 0 with the passivant. In each charge that the passivated one held, it also relaxed any new form among the lowest two that another learned potential found from those forms and 32 or more distortions. For the passivated defect that search had two rounds, whose starts and forms are counted together, repeats included. The second had more and other distortions, and handed up to twice as many forms to r²SCAN. HSE06 relaxed the lowest of them, and further starts. Each charge's lowest state was then solved again with a free spin and a search for lower electronic states. A charge counts only if it stays at the defect, and its periodic images are removed by this study's own solution of Komsa and Pasquarello's model for layered dielectrics. The single points are only of the charges that HSE06 holds. So small a cell can't show a shallow level. A layer's band edges are calculated apart, in the same functional on a k-mesh, and lined up by the potential at its inner atoms. They are the bulk material's, and lack a thin layer's confinement, though a monolayer's are those of the lone sheet. A crystal's have r²SCAN's shift from spin–orbit coupling, which nothing else has, and a glass's lie in the tails of its bands. No energy has vibrations or temperature.", "known_errors": "Against 10 measured activation energies of H₂'s reaction with dangling bonds and of the H's loss, with zero-point terms, HSE06 was 0.35 eV off on average (16% of their size). That missed our marks, but beat predicting no change between like cases. The others' mean misses were: HISS 0.36 eV (17%), r²SCAN 0.39 eV (18%). At the Si and Ge of a channel, its barriers counted from H₂ in the gas were on average 0.33 eV too low (21%), and its energies to free an H atom 0.48 eV too high (18%). Some of the measured barriers count from H₂ dissolved in the oxide, which could move that first error by 0.1 eV (6%) either way. Those are all in Si, SiGe, SiC or SiO₂, and no other material's, passivant's or step's energy was checked. r²SCAN's anharmonic X–H stretches were on average 2.6% from 12 measured ones, some of them on free surfaces. That failed our check, as it did no better between like cases than predicting no change. Against 10 measured levels of dangling bonds at Si and SiC under SiO₂, HSE06 was 0.58 eV off on average (28% of the gap). That failed our check, as it did no better between like cases than predicting no change. On Si its +1/0 levels were on average 0.31 eV too low (28%), and its 0/−1 levels 0.13 eV too high (12%). On SiC those of a C adatom over a second-layer C, which may not be the measured centre, were 2.01 eV too high (62%). On the hollow site, which was tried afterwards, its +1/0 level was 0.43 eV too low (13%), and its 0/−1 level 0.92 eV too high (28%). Against 46 measured levels of main-group defects in bulk crystals, placed in the middle of such stacks' channels, HSE06 gave a value for 43, and was 0.13 eV off on average (7% of the gap). That missed our marks, but beat predicting no change between like cases. Against 24 measured levels of transition metals placed likewise, HSE06 was 0.18 eV off on average (13% of the gap). That passed our check. Against 9 measured levels in insulators, which are less surely assigned, HSE06 gave a value for 7, and was 0.54 eV off on average (8% of the insulator's calculated gap), mostly too low. That missed our marks, but beat predicting no change between like cases. Against 36 measured valence offsets at insulators, HSE06 was 0.73 eV off on average (36% of their size), mostly too low. That missed our marks, but beat predicting no change between like cases. HSE06's isotropic hyperfine couplings were a median of 22% from 9 measured ones. That missed our marks, but beat predicting no change between like cases. This stack's HSE06 barrier for holes from 4H-SiC into amorphous SiO₂, at its (0001) face, is 0.64 eV (23%) under the median of 4 laboratories' measurements, which span 1.1 eV. This stack's HSE06 barrier for electrons from the valence edge of 4H-SiC into amorphous SiO₂, at its (0001) face, is 0.72 eV (12%) under one laboratory's measurement. A 4×4 k-mesh moved r²SCAN's formation energies of seven defects by up to 0.03 eV (about 1%) in a stack on Si that is 12 Å wide, and a Si vacancy's by 0.18 eV (about 5%) in one of 11 Å. The search for forms had one round unless the method says two, and it can miss a lower one, above all in a glass. After one round, a harder search put some charge over 0.1 eV lower in r²SCAN in 18 of 70 random defects, by 0.55 eV on average (19% of those formation energies) and up to 1.3. After two, a third round did so in 8 of 50 others, by 0.47 eV on average (23% of those formation energies) and up to 1.0. A state with fewer than two unpaired electrons had our DFT code's light search for lower electronic states, and its standard one lowered none of 180 such states. In 139 defects, VASP's r²SCAN levels on the same structures differed by 0.02 eV on average (0.8% of the first layer's HSE06 gap). In 73 cases drawn at random, a wider search from another seed found a passivated form over 0.1 eV lower in r²SCAN for 21, by up to 3.44 eV (74% of its binding energy). In 69 cases, VASP's r²SCAN binding energy on the same structures differed by 0.03 eV on average (0.5%).", "notes": ["The stack was built round an H atom at this site, so a larger passivant may have less room than one that was there as the insulator grew.", "In each charge the search preferred forms in which the passivant stays as a cap on that atom. One with other bonds can be lower.", "Bare: At a level outside the gap of 4H-SiC, one of the two charges would in time give its carrier to those bands. It stays at the defect here, since this thin cell's gap is wider or its own atoms hold it.", "With the passivant: Other charges were tried only in r²SCAN, which gave none that HSE06 took up. This cell can't show a shallow level.", "With the passivant: The defect may have further levels in its own layer's wider gap, since a charge whose orbital lies in the bands of 4H-SiC can't be kept on it here.", "With the passivant: In charge 0 it lies 0.7 Å into the amorphous SiO₂ from interface 2, the C face, (000-1), of 4H-SiC under SiO₂."], "conventions": "Edges, levels and orbitals count from each functional's own valence edge of 4H-SiC, where that layer comes nearest to the bare defect. A built-in field makes that edge vary with depth, which moves any energy that changes the charge. A binding energy is what it takes to remove the passivant, and a reaction energy is negative where passivation gives energy off. A solid element has its r²SCAN structure, a dense k-mesh, and no spin unless it's Cr, Mn, Fe, Co or Ni. An energy at an edge or at mid-gap has the Fermi level there in 4H-SiC, and each defect in its lowest held charge. Atoms keep their numbers in the clean stack, added ones follow those, and z runs across the layers. Each near atom is at its periodic image nearest the defect, so a bond may cross the cell's edge. An IAO charge is an atom's charge in our DFT code's intrinsic atomic orbitals.", "band_edges_eV": {"HSE06": {"4H-SiC": {"valence": 0.0, "conduction": 3.13}, "amorphous SiO₂": {"valence": -2.36, "conduction": 5.11}}, "HISS": {"4H-SiC": {"valence": 0.0, "conduction": 3.67}, "amorphous SiO₂": {"valence": -2.67, "conduction": 5.87}}, "TASK": {"4H-SiC": {"valence": 0.0, "conduction": 2.96}, "amorphous SiO₂": {"valence": -2.12, "conduction": 6.38}}, "r²SCAN": {"4H-SiC": {"valence": 0.0, "conduction": 2.6}, "amorphous SiO₂": {"valence": -1.92, "conduction": 4.44}}, "G₀W₀ from HSE06, in the bulk crystal, on HSE06's scale, with no like correction to the defect's levels": {"known_error": "G₀W₀'s edges aren't shown to be better than the hybrids'. It has no vertex terms or vibrations, its gap of Si is 1.41 eV, or 26% over the 1.12 measured at room temperature, and a start from r²SCAN made seven crystals' gaps 6 to 15% narrower.", "4H-SiC": {"valence": -0.68, "conduction": 3.01}}}, "binding_energy_eV": {"against a free CH₃ radical": {"with both in charge 0": {"HSE06": 2.35, "HISS": 2.38, "r²SCAN": 2.27}, "at the valence edge": {"HSE06": 2.35, "HISS": 2.38, "r²SCAN": 2.27}, "at mid-gap": {"HSE06": 2.35, "HISS": 2.38, "r²SCAN": 2.27}, "at the conduction edge": {"HSE06": 1.05, "HISS": 0.97, "r²SCAN": 1.11}}}, "reaction_energy_at_mid-gap_eV": {"exchanging atoms with graphite and H₂ molecules": {"HSE06": -1.24, "HISS": -1.38, "r²SCAN": -1.16}, "from CH₄, giving off 1/2 H₂": {"HSE06": 0.14, "HISS": 0.07, "r²SCAN": 0.08}}, "effect on the gap of 4H-SiC": {"bare, it has a deep level in the gap; with the passivant, it is neutral across the gap": ["HSE06", "HISS", "r²SCAN"]}, "lowest_held_charges_as_the_Fermi_level_rises_through_that_gap": {"bare": {"HSE06": ["0", "−1"], "HISS": ["0", "−1"], "TASK": ["0", "−1"], "r²SCAN": ["0", "−1"]}, "passivated": {"HSE06": ["0"], "HISS": ["0"], "r²SCAN": ["0"]}}, "charge_transition_levels_eV": {"bare": {"+1/0": {"HSE06": -0.14, "HISS": -0.1, "TASK": -0.33}, "0/−1": {"HSE06": 1.84, "HISS": 2.27, "TASK": 1.44, "r²SCAN": 1.45}}, "passivated": "No deep level was found."}, "agreement_of_the_functionals": {"spread_of_the_binding_energy_at_mid-gap": "0.11 eV, or 5% of HSE06's binding energy", "all_give_the_reaction_with_the_elements_one_sign": true, "all_give_one_effect_on_the_gap": true}, "bare_at_mid-gap_in_HSE06": [{"charge": "0", "net_spin_moment_mu_B": 1, "atoms": [{"atom": "C2", "bonds_angstrom": {"Si17": 1.838, "Si19": 1.848, "Si16": 1.849}, "bond_angles_degrees": [112.6, 116.1, 116.9], "iao_charge": -0.82, "iao_charge_in_the_clean_stack": -0.99}], "largest_move_of_a_host_atom_angstrom": {"within 5 Å": 0.16, "beyond": 0.01}, "hirshfeld_spins": {"C2": 0.61}, "hyperfine_couplings_MHz": [{"atom": "C2", "isotope": "C-13", "isotropic": 101.1, "principal_values": [35.8, 35.9, 231.6]}, {"atom": "Si19", "isotope": "Si-29", "isotropic": 34.0, "principal_values": [32.8, 33.3, 36.1]}, {"atom": "C34", "isotope": "C-13", "isotropic": 24.8, "principal_values": [20.0, 20.2, 34.2]}, {"atom": "Si16", "isotope": "Si-29", "isotropic": 31.7, "principal_values": [30.5, 31.2, 33.4]}], "localised_orbitals": [{"eV": 2.3, "spin": "down", "filling": 0.0, "share_on_the_near_atoms": 0.88, "largest_shares": {"C2": 0.56}}], "included_correction_for_periodic_images_eV": 0.0}], "passivated_in_HSE06": [{"charge": "0", "net_spin_moment_mu_B": 0, "atoms": [{"atom": "C283", "bonds_angstrom": {"H286": 1.072, "H284": 1.076, "H285": 1.08, "C2": 1.543}, "bond_angles_degrees": [103.6, 105.4, 105.7, 112.0, 112.5, 116.5], "iao_charge": -0.45}, {"atom": "H284", "bonds_angstrom": {"C283": 1.076}, "iao_charge": 0.15}, {"atom": "H285", "bonds_angstrom": {"C283": 1.08}, "iao_charge": 0.15}, {"atom": "H286", "bonds_angstrom": {"C283": 1.072}, "iao_charge": 0.18}, {"atom": "C2", "bonds_angstrom": {"C283": 1.543, "Si17": 1.865, "Si19": 1.881, "Si16": 1.884}, "bond_angles_degrees": [101.1, 107.9, 108.9, 111.2, 111.8, 115.6], "iao_charge": -0.79, "iao_charge_in_the_clean_stack": -0.99}], "new_bonds_angstrom": {"C2–C283": 1.54, "C283–H284": 1.08, "C283–H285": 1.08, "C283–H286": 1.07}, "largest_move_of_a_host_atom_angstrom": {"within 5 Å": 0.23, "beyond": 0.05}, "included_correction_for_periodic_images_eV": 0.0, "near_atoms_angstrom": {"C283": [-0.01, -0.01, -0.05], "H284": [-0.88, 0.56, -0.29], "H285": [0.8, 0.57, -0.47], "H286": [-0.07, -0.89, -0.66], "C2": [0.16, -0.23, 1.47], "Si17": [-1.12, 0.95, 2.14], "Si19": [1.9, 0.27, 1.97], "O266": [1.87, -1.82, -0.95], "O256": [-1.09, 2.62, 0.07], "Si16": [-0.27, -1.95, 2.1], "O246": [-2.41, -1.3, -0.98], "O260": [-0.46, 0.99, -2.81], "C3": [-0.78, 2.69, 1.48], "C13": [-2.81, 0.42, 1.52], "O251": [-0.48, -3.05, -0.93], "Si206": [1.03, -3.06, -0.36], "Si201": [-3.26, -0.14, -0.2], "C7": [2.33, 2.01, 1.23], "O255": [3.16, 0.44, -1.04], "O275": [1.67, 2.29, -1.81], "Si198": [-1.97, -2.74, -0.37], "Si213": [3.23, -1.06, -0.52], "Si195": [2.78, 1.93, -0.66], "O242": [-3.17, 1.21, -1.13], "Si214": [-2.49, 2.67, -0.77]}}], "hydrogen's_vibrations_in_r²SCAN": {"charge": "0", "stretches_with_only_that_bond's_atoms_moving_per_cm": [{"bond": "C283–H286", "length_angstrom": 1.072, "with_H": {"harmonic": 3282, "anharmonic_fundamental": 3173}, "with_D": {"harmonic": 2410, "anharmonic_fundamental": 2351}}]}, "charges_tried_and_not_held_with_the_passivant": {"r²SCAN": {"+2": "a hole lay in the stack's own filled states, wholly or in part", "+1": "a hole lay in the stack's own filled states, wholly or in part"}}, "binding_energy_in_a_second_code_eV": {"about": "r²SCAN single points on the same structures, against a free CH₃ radical, with both cells in charge 0 and no correction for their images.", "VASP 6.6.1": 2.27, "our DFT code": 2.27}, "run_times": ["r²SCAN relaxation in our DFT code, 4 runs (281 to 282 atoms): 48 to 709 s each on 16 vCPUs (AMD EPYC, Intel Xeon).", "search of the defect's forms with the learned potential PET-MAD, 3 runs (281 to 285 atoms): 285 to 760 s each on 16 vCPUs (AMD EPYC, Intel Xeon).", "r²SCAN single point with a search for lower states in our DFT code, 4 runs (281 to 282 atoms): 93 to 405 s each on 16 vCPUs (AMD EPYC).", "r²SCAN rough single points on the proposed forms in our DFT code, 7 runs (281 to 285 atoms): 32 to 129 s each on 16 vCPUs (AMD EPYC, AMD EPYC 9755, Intel Xeon 6975P-C, Intel Xeon Platinum 8488C).", "HSE06 relaxation in our DFT code, 4 runs (281 to 282 atoms): 199 to 907 s each on 16 vCPUs (AMD EPYC, AMD EPYC 9755).", "HSE06 single point with a search for lower states in our DFT code (282 atoms): 29 s on one H200.", "HSE06 single point with a search for lower states in our DFT code, 3 runs (281 atoms): 420 to 914 s each on 32 vCPUs (AMD EPYC, Intel Xeon).", "HISS single point with a search for lower states in our DFT code, 3 runs (281 atoms): 651 to 713 s each on 32 vCPUs (AMD EPYC, Intel Xeon).", "HISS single point with a search for lower states in our DFT code (282 atoms): 53 s on one H200.", "TASK single point with a search for lower states in our DFT code, 4 runs (281 to 282 atoms): 84 to 667 s each on 16 vCPUs (AMD EPYC, Intel Xeon 6975P-C).", "r²SCAN relaxation in our DFT code, 12 runs (285 atoms): 10 to 20 s each on one H100.", "relaxations with a learned potential, and not DFT, 2 runs (285 atoms): 9 to 17 s each on one shared H100.", "r²SCAN single point with a search for lower states in our DFT code (285 atoms): 11 s on one H100.", "HSE06 relaxation in our DFT code (285 atoms): 14 s on one H100.", "HSE06 single point with a search for lower states in our DFT code (285 atoms): 30 s on one H100.", "HISS single point with a search for lower states in our DFT code (285 atoms): 49 s on one H100.", "r²SCAN displacements of hydrogen in our DFT code (285 atoms): 307 s on 16 vCPUs (AMD EPYC 9755)."]}